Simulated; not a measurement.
{"formula": "Na3HPo", "space_group": "Pm-3m", "property": "effective masses", "method": {"name": "r²SCAN without spin–orbit coupling or phonons, as the bare bands' conductivity masses, averaged over each edge's carriers at 300 K", "program": "The DFT code and BoltzTraP2 26.3.1", "known_error": "Without spin–orbit coupling, masses in compounds of Tl, Pb, Bi, Po or At can be far off, and in our tests on two lead chalcogenides were about four times the measured ones or more."}, "notes": ["The distance to the next band is the least at one k-point, among the states within 0.1 eV of the edge.", "Spin–orbit coupling on its heavy atoms can change the masses markedly.", "The remaining notes are on the crystal's structure and ground state.", "Nearly all the compounds of Po from which the hull is built are copies of like elements' compounds, so a missing competing phase is likelier than usual.", "Without spin–orbit coupling, the gap in r²SCAN of a compound of Pb, Bi or Po can be far wider than the real one, as it is in PbTe and Bi₂Te₃.", "With spin–orbit coupling a gap in r²SCAN is usually too narrow, so it needn't be nearer the real one than the gap without."], "caution": "Some of these results are doubtful; see the notes after them.", "structure": {"cell": {"a": 4.81}, "sites": [["Na", "3c", 0, 0.5, 0.5], ["H", "1b", 0.5, 0.5, 0.5], ["Po", "1a", 0, 0, 0]], "relaxed_in": "r²SCAN", "starting_structure": "a guess, made by putting other elements into another crystal's structure, with its cell estimated from like compounds, by learned potentials and a fit to DFT's volumes"}, "values": {"electron_mass_mₑ": 0.26, "electron_density_of_states_mass_mₑ": 0.58, "effective_density_of_conduction_states_at_300_K_per_cm3": 1.1e+19, "conduction_bottom_at": "X", "distance_to_the_next_conduction_band_eV": 2.31, "hole_mass_mₑ": 0.72, "hole_density_of_states_mass_mₑ": 2.9, "effective_density_of_valence_states_at_300_K_per_cm3": 1.2e+20, "valence_top_at": "M", "distance_to_the_next_valence_band_eV": 1.04}, "ground_state": {"method": "r²SCAN", "program": "dft", "energy_above_hull_meV_per_atom": 0, "magnetic_order": "none"}, "notes_on_the_results": {"notes": ["With spin–orbit coupling the valence top is at X, so the holes' masses may differ from these."]}, "run_times": {"this_property": ["r²SCAN single point with band energies, 6 runs (5 atoms, 5×5×5 k-mesh): from 4 s (bands at 28 k-points) to 20 s (bands at 320 k-points) on 4 vCPUs (Intel Xeon), summing to 84 s.", "BoltzTraP2, band interpolation and Boltzmann transport (5 atoms, 6 bands, 628 irreducible k-points): 28 s on 4 vCPUs (AMD EPYC).", "Together these used 7.5 vCPU-minutes."]}}